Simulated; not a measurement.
{"formula": "Ba2SrSeO6", "space_group": "Fm-3m", "property": "point defect", "of": {"defect": "O vacancy"}, "method": {"name": "HSE06 supercell at one k-point, with the atoms held where r²SCAN left them after a search in PBEsol, and corrected for its size", "program": "VASP 6.6.1, with our DFT code for the band gap and the permittivities, and pydefect 0.10.1 for the correction", "known_error": "Seven anion vacancies' levels were 0.5 eV from measured ones on average."}, "notes": ["Charges from +2 to 0 were calculated, in a supercell of 60 atoms whose images lie 10.3 Å apart. There, at one mean-value k-point, away from Γ, VASP relaxed five defect structures with PBEsol, and then, with r²SCAN, the best at each charge that the defect held. A relaxation stops, often at its first step in the second functional, once it is predicted to gain under 4 meV more in the first or 8 meV in the second, and that gain is counted. One that runs out of steps may have up to 50 meV left. The size correction (after Kumagai and Oba) uses a static permittivity of 16.8.", "The remaining notes are on the crystal's structure and ground state.", "The gap in r²SCAN is typically 20 to 30% too narrow, by our tests."], "caution": "Some of these results are doubtful; see the notes after them.", "structure": {"cell": {"a": 8.379}, "sites": [["Ba", "8c", 0.25, 0.25, 0.25], ["Sr", "4a", 0, 0, 0], ["Se", "4b", 0.5, 0.5, 0.5], ["O", "24e", 0.2838, 0, 0]], "relaxed_in": "r²SCAN", "starting_structure": "a calculated one from the Materials Project"}, "values": {"host_band_gap_eV": 4.57, "stable_charges": [2, 1, 0], "further_charges_may_be_stable": true, "transition_levels": [{"charges": "+2/+1", "above_valence_band_eV": 2.35, "below_conduction_band_eV": 2.21}, {"charges": "+1/0", "above_valence_band_eV": 2.36, "below_conduction_band_eV": 2.2}]}, "ground_state": {"method": "r²SCAN", "program": "our DFT code", "energy_above_hull_meV_per_atom": 0, "magnetic_order": "none"}, "notes_on_the_results": {"notes": ["VASP then ran HSE06 on three of the defect's structures and on the perfect cell, with the atoms held. Those are the states that were stable in r²SCAN or might become so, and the hybrid hasn't tested any other charge. The valence-band top is the perfect cell's highest level, moved by r²SCAN's step from its k-point to the true top, and the gap of 4.6 eV is HSE06's by our DFT code.", "As the Fermi level rises through the gap, the defect's charge goes from +2 to +1, then 0. (+2/+1) lies 2.35 eV above the valence-band top and 2.21 eV below the conduction-band bottom. (+1/0) lies 2.36 eV above the valence-band top and 2.20 eV below the conduction-band bottom. No negative state was found to be stable in the gap.", "Counting from the valence-band top, the study from r²SCAN's energies, in the same gap, has (+2/+1) at 2.18 eV; (+1/0) at 2.31 eV.", "At a charge of +2, its nearest Se (at first 1.81 Å away) moves about 0.05 Å outwards. At a charge of +1, with one unpaired electron and 94% of the atoms' spin on one Se and four O, its nearest Se (at first 1.81 Å away) moves by under 0.05 Å on average. At a charge of 0, its nearest Se (at first 1.81 Å away) moves about 0.15 Å inwards.", "At a charge of 0, HSE06 leaves a force of 0.9 eV/Å, net of any in the perfect cell, on an atom, so that state might gain up to some tenths of an eV by relaxing.", "No run was made at a negative charge, since the search stops where PBEsol shows no level of the defect's own for more electrons, so such a state isn't ruled out.", "The charge +1 is stable by only 0.01 eV, which is within this method's error, so it may not be stable at all. HSE06 often makes so wide a gap too narrow, by a few tenths of an eV or, in the widest, by over 2 eV, so levels may lie further from one edge or both than is given, and one just inside the true gap may be missed."]}, "run_times": {"this_property": ["Our DFT code, r²SCAN single point (10 atoms, 4×4×4 k-mesh): 4 s on 4 vCPUs (AMD EPYC 9R45).", "Our DFT code, HSE06 single point with band energies (10 atoms, 4×4×4 k-mesh, bands at 1 k-point): 20 s on 16 vCPUs (Intel Xeon).", "Our DFT code, r²SCAN single point with band energies (10 atoms, 5×5×5 k-mesh, bands at 4 k-points): 9 s on 4 vCPUs (Intel Xeon).", "Our DFT code, r²SCAN DFPT Γ-point phonons, permittivity and Born charges with their ground state (10 atoms, 4×4×4 k-mesh, further k-points of its own for the field's response): 54 s on 4 vCPUs (Intel Xeon Platinum 8488C).", "pydefect, finite-size charge corrections, 8 runs: 2 to 3 s each on 4 vCPUs (AMD EPYC), summing to 17 s.", "Its runs, timed or not, include those on the perfect crystal, and the semilocal search for the defect's structures."]}}